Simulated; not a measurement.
{"formula": "MgRh2Ga", "space_group": "P4/mmm", "property": "Bader charges", "method": {"name": "r²SCAN, with Bader's analysis of the density", "program": "our DFT code", "known_error": "In our tests on over 100 crystals, our DFT code's and VASP's mean charges of an element differed by 0.01 e in the median, and by about 0.3 e at most, in perchlorates, where our DFT code's match a calculation with all the electrons."}, "notes": ["A Bader charge is not an oxidation state: in a salt it's usually smaller, and in an alloy it also counts how the atoms share the space.", "Our own script averages the atoms' charges, and gives any maximum of the density on a bond between two like atoms of a non-metal or metalloid to those atoms.", "Electrons between the atoms, as in an electride, count as an atom's unless the density has a maximum there."], "values": {"mean_charges_e": {"Mg": 1.6, "Rh": -1.04, "Ga": 0.47}, "mean_basin_volumes_Å3": {"Mg": 4.8, "Rh": 19.4, "Ga": 12.0}}, "structure": {"cell": {"a": 4.272, "c": 3.042}, "sites": [["Mg", "1a", 0, 0, 0], ["Rh", "2e", 0, 0.5, 0.5], ["Ga", "1c", 0.5, 0.5, 0]], "relaxed_in": "r²SCAN", "starting_structure": "a calculated one from the Open Quantum Materials Database"}, "ground_state": {"method": "r²SCAN", "program": "our DFT code", "energy_above_hull_meV_per_atom": 9, "magnetic_order": "none"}, "notes_on_the_results": {"notes": ["The remaining notes are on the crystal's structure and ground state.", "The crystal lies 9 meV per atom above another structure of this formula, one from the Materials Project in space group Fm-3m."]}, "run_times": {"this_property": ["Our DFT code, r²SCAN single point with Bader charges (4 atoms, 3,630 k-points): 27 s on 4 vCPUs (Intel Xeon)."]}}